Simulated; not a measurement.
{"material": "monolayer WS₂ on Ru(0001)", "family": "contacts to monolayer semiconductors", "design": {"channel": "WS2", "contact": "Ru", "face": null}, "system": "monolayer WS₂ on Ru(0001)", "channel": "WS₂", "contact": "Ru", "contact_structure": "hcp", "contact_face": "(0001)", "method": "One unstrained sheet on a slab of the contact, relaxed in r²SCAN+rVV10 by our DFT code, with 0.1 eV of Gaussian smearing, from a structure that the learned potential PET-MAD had chosen and relaxed. The free sheet's HSE06 band edges, with spin–orbit shifts from r²SCAN in VASP, are placed by the electrostatic potential at the sheet's innermost atoms. The values are the cells' weighted mean.", "check_against_measurements": {"summary": "Against published spectra of 18 monolayers on clean conductors (such as those of Bruix et al.), hole barriers were 0.20 eV off (root mean square, and 0.64 at worst), and the change from one channel to another 0.13 eV off, while three monolayer transistors' electron barriers (Xing et al. and Liu et al.) were 0.16 to 0.63 eV under the calculated ones. The change from one contact to another is much less sure: in those spectra it was 0.23 eV off, no better than predicting no change (0.20), and in devices, mostly of thicker flakes that were calculated as one sheet, it was 0.34 eV off against 0.42, a gain that rests on one laboratory's series, with only 5 of 14 large calculated changes measured at half their size or more. One more measured contact gave no result, as its relaxation didn't settle. A later comparison, with one spectrum each of MoSSe, WSSe, PtTe₂, phosphorene, arsenene and PbI₂ (such as that of Sakano et al.), was worse: their hole barriers were 0.38 eV off (0.73 for phosphorene), and a change of channel 0.41 eV, against 0.73 for predicting none. Beyond those, only the dichalcogenides of Mo and W, PtSe₂, InSe and GaSe were compared. The other properties, the metallic compounds and most of the other contacts weren't.", "properties": {"electron barrier": {"bar": "missed, with an error of 0.23 eV in a change of contact in spectra, against 0.20 for predicting no change, though it met the bar in devices and, over all the spectra, for a change of channel", "least_change_taken_as_resolved": "0.45 eV"}, "hole barrier": {"bar": "missed, with an error of 0.23 eV in a change of contact in spectra, against 0.20 for predicting no change, though it met the bar in devices and, over all the spectra, for a change of channel", "least_change_taken_as_resolved": "0.45 eV"}}, "failed": {"a barrier's change between two contacts, against spectra": "an error in a change of 0.23 eV, against a bar of 0.40 and 0.20 for predicting no change, though it beat that against devices"}}, "limits": "This is an ideal, clean and static contact to an undoped sheet, unlike a metal that is evaporated straight onto one. The free sheet's edges are moved rigidly, which leaves out the contact's screening of the gap and the mixing of their states. Barriers read from transistors can be far lower. Only Fe, Co and Ni have spin, and no charge density wave is looked for. The sheet can shift one thin slab's work function by up to about 0.3 eV.", "caution": "Some of these results are doubtful; see the notes after them.", "definitions": "The electron barrier is the sheet's conduction edge less the Fermi level, and the hole barrier the Fermi level less its valence edge. The spacing is between the two facing planes of atoms. The work of separation parts the two without letting either relax.", "free_sheet": {"lattice_A": [3.17, 3.17], "ionisation_energy_eV": 5.89, "electron_affinity_eV": 3.823}, "values": {"electron_barrier_eV": 0.711, "hole_barrier_eV": 1.355, "work_function_of_slab_underside_eV": 5.079, "vacuum_level_change_on_adding_sheet_eV": -0.559, "rigid_work_of_separation_J_per_m2": 1.524, "spacing_between_outer_planes_A": 2.287}, "cells": [{"contact_thickness": "5 planes", "contact_strains": [0.018, 0.018], "area_A2": 26.1, "weight": 0.5, "values": {"electron_barrier_eV": 0.726, "hole_barrier_eV": 1.341, "work_function_of_slab_underside_eV": 5.083, "vacuum_level_change_on_adding_sheet_eV": -0.556, "rigid_work_of_separation_J_per_m2": 1.572, "spacing_between_outer_planes_A": 2.277}, "largest_force_eV_per_A": 0.006, "structure_from_learned_potential": {"cell_A": [[0.0, 5.49, 0.0], [-4.754, -2.745, 0.0], [0.0, 0.0, 27.835]], "symbols": ["W", "S", "S", "W", "S", "S", "W", "S", "S", "Ru", "Ru", "Ru", "Ru", "Ru", "Ru", "Ru", "Ru", "Ru", "Ru", "Ru", "Ru", "Ru", "Ru", "Ru", "Ru", "Ru", "Ru", "Ru", "Ru"], "positions_A": [[-7.137, 1.376, 19.23], [-7.135, 3.184, 20.834], [-7.138, 3.273, 17.692], [-3.967, 1.377, 19.291], [-3.946, 3.219, 20.834], [-4.023, 3.17, 17.691], [-5.551, 4.121, 19.291], [-5.571, 5.963, 20.835], [-5.493, 5.919, 17.691], [-0.054, 2.772, 15.367], [-2.372, 1.311, 15.368], [0.053, 0.036, 15.368], [-2.375, -1.373, 15.329], [-3.962, -1.372, 13.318], [-1.585, 0.0, 13.318], [-3.962, 1.372, 13.318], [-1.585, 2.745, 13.318], [0.0, 2.745, 11.177], [-2.377, 1.372, 11.177], [0.0, 0.0, 11.177], [-2.377, -1.372, 11.177], [-3.962, -1.372, 9.039], [-1.585, 0.0, 9.039], [-3.962, 1.372, 9.039], [-1.585, 2.745, 9.039], [0.0, 2.745, 7.0], [-2.377, 1.372, 7.0], [0.0, 0.0, 7.0], [-2.377, -1.372, 7.0]]}, "structure_after_dft": {"cell_A": [[0.0, 5.49, 0.0], [-4.754, -2.745, 0.0], [0.0, 0.0, 27.835]], "symbols": ["W", "S", "S", "W", "S", "S", "W", "S", "S", "Ru", "Ru", "Ru", "Ru", "Ru", "Ru", "Ru", "Ru", "Ru", "Ru", "Ru", "Ru", "Ru", "Ru", "Ru", "Ru", "Ru", "Ru", "Ru", "Ru"], "positions_A": [[-7.133, 1.374, 19.161], [-7.133, 3.175, 20.78], [-7.138, 3.285, 17.634], [-3.963, 1.374, 19.25], [-3.938, 3.219, 20.78], [-4.031, 3.16, 17.633], [-5.548, 4.119, 19.249], [-5.574, 5.964, 20.78], [-5.476, 5.913, 17.633], [-0.083, 2.771, 15.369], [-2.358, 1.288, 15.37], [0.064, 0.06, 15.37], [-2.377, -1.372, 15.316], [-3.962, -1.372, 13.314], [-1.585, 0.0, 13.314], [-3.962, 1.372, 13.314], [-1.585, 2.745, 13.314], [0.0, 2.745, 11.188], [-2.377, 1.372, 11.188], [0.0, 0.0, 11.188], [-2.377, -1.372, 11.188], [-3.962, -1.372, 9.071], [-1.585, 0.0, 9.071], [-3.962, 1.372, 9.071], [-1.585, 2.745, 9.071], [0.0, 2.745, 7.047], [-2.377, 1.372, 7.047], [0.0, 0.0, 7.047], [-2.377, -1.372, 7.047]]}}, {"contact_thickness": "6 planes", "contact_strains": [0.018, 0.018], "area_A2": 26.1, "weight": 0.5, "values": {"electron_barrier_eV": 0.696, "hole_barrier_eV": 1.37, "work_function_of_slab_underside_eV": 5.074, "vacuum_level_change_on_adding_sheet_eV": -0.562, "rigid_work_of_separation_J_per_m2": 1.476, "spacing_between_outer_planes_A": 2.297}, "largest_force_eV_per_A": 0.008, "structure_from_learned_potential": {"cell_A": [[0.0, 5.49, 0.0], [-4.754, -2.745, 0.0], [0.0, 0.0, 29.955]], "symbols": ["W", "S", "S", "W", "S", "S", "W", "S", "S", "Ru", "Ru", "Ru", "Ru", "Ru", "Ru", "Ru", "Ru", "Ru", "Ru", "Ru", "Ru", "Ru", "Ru", "Ru", "Ru", "Ru", "Ru", "Ru", "Ru", "Ru", "Ru", "Ru", "Ru"], "positions_A": [[-7.138, 1.379, 21.35], [-7.137, 3.186, 22.954], [-7.139, 3.275, 19.812], [-3.968, 1.379, 21.412], [-3.947, 3.221, 22.955], [-4.024, 3.173, 19.811], [-5.552, 4.123, 21.411], [-5.572, 5.965, 22.955], [-5.495, 5.922, 19.811], [-0.054, 2.771, 17.487], [-2.372, 1.31, 17.488], [0.052, 0.036, 17.488], [-2.375, -1.373, 17.449], [-3.962, -1.372, 15.438], [-1.585, 0.0, 15.438], [-3.962, 1.372, 15.438], [-1.585, 2.745, 15.438], [0.0, 2.745, 13.288], [-2.377, 1.372, 13.288], [0.0, 0.0, 13.288], [-2.377, -1.372, 13.288], [-3.962, -1.372, 11.184], [-1.585, 0.0, 11.184], [-3.962, 1.372, 11.184], [-1.585, 2.745, 11.184], [0.0, 2.745, 9.037], [-2.377, 1.372, 9.037], [0.0, 0.0, 9.037], [-2.377, -1.372, 9.037], [-3.962, -1.372, 7.0], [-1.585, 0.0, 7.0], [-3.962, 1.372, 7.0], [-1.585, 2.745, 7.0]]}, "structure_after_dft": {"cell_A": [[0.0, 5.49, 0.0], [-4.754, -2.745, 0.0], [0.0, 0.0, 29.955]], "symbols": ["W", "S", "S", "W", "S", "S", "W", "S", "S", "Ru", "Ru", "Ru", "Ru", "Ru", "Ru", "Ru", "Ru", "Ru", "Ru", "Ru", "Ru", "Ru", "Ru", "Ru", "Ru", "Ru", "Ru", "Ru", "Ru", "Ru", "Ru", "Ru", "Ru"], "positions_A": [[-7.132, 1.376, 21.282], [-7.13, 3.18, 22.896], [-7.139, 3.283, 19.748], [-3.963, 1.376, 21.364], [-3.941, 3.221, 22.896], [-4.026, 3.162, 19.747], [-5.548, 4.122, 21.357], [-5.572, 5.963, 22.896], [-5.478, 5.919, 19.747], [-0.074, 2.766, 17.461], [-2.358, 1.298, 17.462], [0.055, 0.054, 17.462], [-2.377, -1.373, 17.415], [-3.962, -1.372, 15.421], [-1.585, 0.0, 15.421], [-3.962, 1.372, 15.421], [-1.585, 2.745, 15.421], [0.0, 2.745, 13.31], [-2.377, 1.372, 13.31], [0.0, 0.0, 13.31], [-2.377, -1.372, 13.31], [-3.962, -1.372, 11.189], [-1.585, 0.0, 11.189], [-3.962, 1.372, 11.189], [-1.585, 2.745, 11.189], [0.0, 2.745, 9.075], [-2.377, 1.372, 9.075], [0.0, 0.0, 9.075], [-2.377, -1.372, 9.075], [-3.962, -1.372, 7.06], [-1.585, 0.0, 7.06], [-3.962, 1.372, 7.06], [-1.585, 2.745, 7.06]]}}], "notes_on_the_results": {"notes": ["the sheet is chemically bound, by over 1 J/m², so mixed states may lie in its gap, and the barriers only say where the free sheet's edges would lie"]}, "run_times": ["starting structure from the learned potential PET-MAD, 2 runs (29 to 33 atoms): 26 to 35 s each on 16 vCPUs (AMD EPYC).", "r²SCAN+rVV10 relaxation in our DFT code, 2 runs (29 to 33 atoms): 64 to 120 s each on 16 vCPUs (AMD EPYC).", "r²SCAN+rVV10 single point in our DFT code, 2 runs (29 to 33 atoms): 147 to 430 s each on 16 vCPUs (Intel Xeon).", "r²SCAN+rVV10 single points on the whole and its two parts in our DFT code, 2 runs (29 to 33 atoms): 60 to 110 s each on 16 vCPUs (AMD EPYC)."]}